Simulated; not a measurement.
{"formula": "MgHgZn2S4", "space_group": "I-42m", "property": "point defect", "of": {"defect": "Li on Hg's site"}, "method": {"name": "HSE06 supercell at one k-point, with the atoms held where r²SCAN left them after a search in PBEsol, and corrected for its size", "program": "VASP 6.6.1, with our DFT code for the band gap and the permittivities, and pydefect 0.10.1 for the correction", "known_error": "Only two deep acceptors' levels were checked, which were 0.06 and 0.13 eV deeper than measured; it binds localised holes less deeply than our study in r²SCAN, by up to 2 eV in the widest gaps."}, "notes": ["Charges from +1 to −1 were calculated, in a supercell of 48 atoms whose images lie 10.4 Å apart. There, at one mean-value k-point, away from Γ, VASP relaxed ten defect structures with PBEsol, and then, with r²SCAN, the best at each charge that the defect held. A relaxation stops, often at its first step in the second functional, once it is predicted to gain under 4 meV more in the first or 8 meV in the second, and that gain is counted. One that runs out of steps may have up to 50 meV left. The size correction (after Kumagai and Oba) uses a static permittivity of 9.9.", "VASP then ran HSE06 on three of the defect's structures and on the perfect cell, with the atoms held. Those are the states that were stable in r²SCAN or might become so, and the hybrid hasn't tested any other charge. The valence-band top is the perfect cell's highest level, moved by r²SCAN's step from its k-point to the true top, and the gap of 2.7 eV is HSE06's by our DFT code. These values leave out spin–orbit coupling, which hardly changes the ground state's gap.", "This Li has no valence electron left to give once the defect's charge is −1, so at +1 the further holes are on the host's atoms. Only the nearest neighbours are listed, so longer bonds may be left out.", "The remaining notes are on the crystal's structure and ground state.", "The gap in r²SCAN is typically 20 to 30% too narrow, by our tests."], "caution": "Some of these results are doubtful; see the notes after them.", "structure": {"cell": {"a": 5.544, "c": 11.337}, "sites": [["Mg", "2a", 0, 0, 0], ["Hg", "2b", 0, 0, 0.5], ["Zn", "4d", 0, 0.5, 0.25], ["S", "8i", 0.2406, 0.2406, 0.1358]], "relaxed_in": "r²SCAN", "starting_structure": "a calculated one from the Alexandria database"}, "values": {"host_band_gap_eV": 2.68, "stable_charges": null, "transition_levels": [{"charges": "+1/-1", "above_valence_band_eV": null, "below_conduction_band_eV": null}]}, "ground_state": {"method": "r²SCAN", "program": "our DFT code", "energy_above_hull_meV_per_atom": 31, "magnetic_order": "none"}, "notes_on_the_results": {"notes": ["As the Fermi level rises through the gap, the defect's charge seems to go from +1 to −1. (+1/−1) isn't settled: at a charge of 0, the study in r²SCAN, with self-interaction taken out, traps its hole, and the hybrid binds it less than that study does, and by under 0.6 eV if at all, on a structure from that study. Whatever that state's energy, the charges +1 and −1 cross 0.21 eV above the valence-band top and 2.47 eV below the conduction-band bottom, so the acceptor level is at least that deep. The charge of +1 may not be stable at all, since the state at a charge of 0 may lie lower.", "Counting from the valence-band top, the study from r²SCAN's energies, in the same gap, has (0/−1) at 0.39 eV. That study's energy at a charge of 0 isn't plain r²SCAN's, whose self-interaction tends to spread a carrier. The trapped hole's energy is taken from its orbital, as calculated in the same structure without that carrier.", "At a charge of −1, it has 4 S at 2.44 Å, where Hg had 4 S at 2.55 Å. At a charge of +1, it has 4 S at 2.30 to 2.46 Å, where Hg had 4 S at 2.55 Å, and lies 0.5 Å off the site, and 2 S atoms have moved 1.0 Å off their sites, and two S have formed a bond of 2.13 Å.", "With self-interaction taken out, the study in r²SCAN traps a hole 0.39 eV from the valence-band top, at a charge of 0. Methods can differ by half an eV or more on such a carrier, even on one structure.", "These further numbers aren't settled. A state at a charge of 0 isn't counted, since a carrier is bound less than in r²SCAN with its self-interaction taken out. If it is counted, then by HSE06's own states, at +1, 0 and −1, the metastable (0/−1) lies 0.02 eV above the valence-band top. The energy of so spread a hole depends on the cell. At its one k-point, the perfect crystal's highest filled level lies 0.23 eV below the valence-band top, and the hole gains up to 0.13 eV by exchange with itself.", "No starting structure put a second hole into the first one's distortion, so a state with two may lie lower than any here, which would deepen its level or add one.", "HSE06 often makes so wide a gap too narrow, by a few tenths of an eV or, in the widest, by over 2 eV, so levels may lie further from one edge or both than is given, and one just inside the true gap may be missed."]}, "run_times": {"this_property": ["Our DFT code, r²SCAN single point (8 atoms, 75 k-points): 6 s on 4 vCPUs (AMD EPYC).", "Our DFT code, HSE06 single point (8 atoms, 75 k-points): 24 s on 16 vCPUs (AMD EPYC).", "Our DFT code, r²SCAN single point with band energies (8 atoms, 147 k-points, bands at 4 k-points): 8 s on 4 vCPUs (AMD EPYC).", "Our DFT code, r²SCAN DFPT Γ-point phonons, permittivity and Born charges with their ground state (8 atoms, 5×5×5 k-mesh, further k-points of its own for the field's response): 35 s on 16 vCPUs (AMD EPYC).", "pydefect, finite-size charge corrections, 17 runs: 2 to 3 s each on 4 vCPUs (AMD EPYC), summing to 42 s.", "Its runs, timed or not, include those on the perfect crystal, and the semilocal search for the defect's structures."]}}